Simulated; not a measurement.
{"formula": "Ba2Sn2Ge", "space_group": "C2/m", "property": "orbital make-up of the electronic states", "method": {"name": "r²SCAN, with Löwdin's projections of the states", "program": "our DFT code", "known_error": "In our tests on 61 crystals, our DFT code and VASP agreed within 0.05 eV on a centre and 1 point on a share nine times in ten, but another choice of orbitals often changes a share by 10 to 60% of itself, and typically moves a centre by 0.1 eV, or by 0.3 for an early metal's d and 0.7 for a metal's p."}, "notes": ["Our DFT code projects the states on free atoms' orbitals, made orthogonal by Löwdin's method, and our own script averages over energy, so counts and shares are approximate.", "A shell's centre is the mean energy of the middle 80% of its filled states, over all its element's atoms, and its marks are the means around their 10% and 90% points. Its count includes its share of the bonds, so a formally empty shell has one too.", "Energies are from the Fermi level, and states are counted down to −17 eV. A shell may have gaps between its marks, so its centre is a mean and needn't be a level. Weight in a distant band can pull a mark far out, and the centre too.", "Densities of states are of both spins, and are converged to about 5%, except beside narrow peaks and in dips. Those at the Fermi level are averaged over about 0.1 eV, so beside a steep edge they take in its tail.", "The rest of the states lies in shells that aren't named, such as most elements' outer s, or in no orbital, as between the atoms. Most metals' empty p shells aren't projected on, so their neighbours' counts and shares take in part of that weight.", "The empty d shell of Ba is projected on for the shares, and not for the counts.", "The d shell of Ba is wide enough to take in part of the neighbours' states, so its weight at the Fermi level can be too high.", "These states are calculated without spin–orbit coupling, which would split Ba 5p and Sn 5p."], "structure": {"cell": {"a": 12.808, "b": 5.184, "c": 11.587, "beta": 116.84}, "sites": [["Ba", "4i", 0.0069, 0, 0.165], ["Ba", "4i", 0.1818, 0, 0.6127], ["Sn", "4i", 0.3073, 0, 0.9429], ["Sn", "4i", 0.4755, 0, 0.6152], ["Ge", "4i", 0.2913, 0, 0.1732]], "relaxed_in": "r²SCAN", "starting_structure": "a calculated one from the Alexandria database"}, "values": {"filled_shells": {"Ba 5p": {"electrons_per_atom": 6.0, "centre_eV": -14.31, "lower_mark_eV": -14.6, "upper_mark_eV": -14.0}, "Sn 5s": {"electrons_per_atom": 1.6, "centre_eV": -7.08, "lower_mark_eV": -9.7, "upper_mark_eV": -3.7}, "Sn 5p": {"electrons_per_atom": 3.2, "centre_eV": -2.16, "lower_mark_eV": -6.8, "upper_mark_eV": -0.6}, "Ge 4s": {"electrons_per_atom": 1.6, "centre_eV": -8.47, "lower_mark_eV": -10.5, "upper_mark_eV": -4.1}, "Ge 4p": {"electrons_per_atom": 3.1, "centre_eV": -3.06, "lower_mark_eV": -7.4, "upper_mark_eV": -1.1}}, "states_at_the_fermi_level_per_eV_per_atom": 0.42, "mean_states_per_eV_per_atom_in_ranges_from_the_fermi_level": {"−1.5 to 0 eV": 0.47, "−0.3 to 0 eV": 0.34, "0 to 0.3 eV": 0.52, "0 to 1.5 eV": 0.66}, "shares_at_the_fermi_level_percent": {"Ba 5d": 42, "Sn 5p": 34, "Ge 4p": 6, "Ge 4s": 6, "Sn 5s": 3, "the rest": 8}, "states_at_the_fermi_level_per_eV_per_atom_of_its_element": {"Ba 5d": 0.45, "Sn 5s": 0.031, "Sn 5p": 0.36, "Ge 4s": 0.12, "Ge 4p": 0.13}}, "ground_state": {"method": "r²SCAN", "program": "our DFT code", "energy_above_hull_meV_per_atom": 114, "magnetic_order": "none"}, "notes_on_the_results": {"notes": ["Within 1.5 eV of the Fermi level the density of states, per eV and atom and averaged over about 0.1 eV, is highest (0.85) at +1.35 eV. Within 1.5 eV of the Fermi level it is lowest (0.29) at −0.25 eV."]}, "run_times": {"this_property": ["Our DFT code, r²SCAN single point with density of states, 2 runs (10 atoms, 8×8×8 k-mesh, 14×14×14 k-mesh for the density of states): 88 to 94 s each on 16 vCPUs (AMD EPYC).", "Of these, the runs added for the analysis of the shells (methods run: r²SCAN) used 23 vCPU-minutes.", "Of these, the runs added for the analysis of the Fermi level (methods run: r²SCAN) used 25 vCPU-minutes.", "A calculation may also rest on runs that weren't added for it."]}}